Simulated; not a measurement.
{"formula": "Pd12CuBi3", "space_group": "P4/mmm", "property": "electric field gradients and quadrupole couplings", "method": {"name": "r²SCAN", "program": "dft", "known_error": "In our tests on 74 crystals, 83 quadrupole couplings of various elements lay typically 10% from the measured ones, and within 25% four times in five, though small ones can be far off."}, "notes": ["Spin–orbit coupling is left out, which can move the gradients at and beside Bi. In our tests it moved some heavy elements' by next to nothing, and Bi's in Bi₂Se₃ by over half."], "caution": "Some of these results are doubtful; see the notes after them.", "values": {"sites": null}, "structure": {"cell": {"a": 4.056, "c": 16.011}, "sites": [["Pd", "1a", 0, 0, 0], ["Pd", "1b", 0, 0, 0.5], ["Pd", "2g", 0, 0, 0.2477], ["Pd", "4i", 0, 0.5, 0.1124], ["Pd", "4i", 0, 0.5, 0.3718], ["Cu", "1c", 0.5, 0.5, 0], ["Bi", "1d", 0.5, 0.5, 0.5], ["Bi", "2h", 0.5, 0.5, 0.2324]], "relaxed_in": "r²SCAN", "starting_structure": "a calculated one from the Alexandria database"}, "ground_state": {"method": "r²SCAN", "program": "dft", "energy_above_hull_meV_per_atom": 10, "magnetic_order": "none"}, "notes_on_the_results": {"notes": ["The gradients are for atoms at rest. Vzz is the tensor's principal value of largest size, in 10²¹ V/m², and η its asymmetry. C_Q is the size of eQVzz/h, for ²⁰⁹Bi, which has spin 9/2 and Q = −422 mb (arXiv:2503.19488). A site's number counts its element's sites in the structure's order. None is given as a value, since a gradient at Bi didn't settle.", "The gradient at Bi1 didn't settle, since its Vzz of about +0.37 changes by 0.44 on a coarser mesh of k-points.", "At Bi2, Vzz = −0.63 along c and η = 0, so ²⁰⁹Bi has C_Q = 6.41 MHz and its highest NQR line at 1.07 MHz. A coarser mesh of k-points changes it by 10%.", "By Löwdin's projections, Bi2's p orbital along the axis of Vzz holds 1.01 electrons, and the two across it 1.00 each on average. These counts move charge from anions to cations, so they compare only between sites with like neighbours, and to about 0.03 electron. In our tests an imbalance of under 0.2 electron followed the gradient poorly.", "Vzz at other sites: Pd1 −1.10, Pd2 −9.09, Pd3 −8.99, Pd4 −4.87, Pd5 −8.36, Cu +0.49.", "At another element's site that isn't called unsure, a coarser mesh of k-points may change the gradient by up to a quarter, or by 0.04 × 10²¹ V/m² where it is small."]}, "run_times": {"this_property": ["r²SCAN single point with electric field gradients (16 atoms, 726 k-points, 800 eV cutoff): 74 s on 16 vCPUs (Intel Xeon).", "r²SCAN single point with electric field gradients (16 atoms, 324 k-points, 800 eV cutoff): 3.9 min on 4 vCPUs (Intel Xeon).", "r²SCAN single point (16 atoms, 768 k-points): 53 s on 16 vCPUs (Intel Xeon).", "Together these used 49 vCPU-minutes."]}}